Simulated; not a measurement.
{"formula": "C6H14CuN2O6", "space_group": "P2_1", "property": "orbital make-up of the electronic states", "method": {"name": "r²SCAN+rVV10, with Löwdin's projections of the states", "program": "our DFT code", "known_error": "In our tests on 61 crystals, our DFT code and VASP agreed within 0.05 eV on a centre and 1 point on a share nine times in ten, but another choice of orbitals often changes a share by 10 to 60% of itself, and typically moves a centre by 0.1 eV, or by 0.3 for an early metal's d and 0.7 for a metal's p."}, "notes": ["Our DFT code projects the states on free atoms' orbitals, made orthogonal by Löwdin's method, and our own script averages over energy, so counts and shares are approximate.", "A shell's centre is the mean energy of the middle 80% of its filled states, over all its element's atoms, and its marks are the means around their 10% and 90% points. Its count includes its share of the bonds, so a formally empty shell has one too.", "What a shell has below the lowest energy that is counted, as in the 2s bands of N, O and F, is left out, so its count can be short.", "Energies are from the valence-band top, and states are counted down to −12 eV. A shell may have gaps between its marks, so its centre is a mean and needn't be a level. Weight in a distant band can pull a mark far out, and the centre too.", "The shares of the highest filled and the lowest empty state are means over any states that are degenerate with them. Those within 0.3 eV can differ, since a flatter band nearby can outweigh that state.", "The rest of the states lies in shells that aren't named, such as most elements' outer s, or in no orbital, as between the atoms. Most metals' empty p shells aren't projected on, so their neighbours' counts and shares take in part of that weight.", "The remaining notes are on the crystal's structure and ground state.", "r²SCAN binds monovalent Cu in oxides too weakly against divalent Cu and the metal, by about 0.1 eV for each Cu atom in our test against measurement. So it makes Cu₂O unstable against CuO and Cu, though the real one is stable.", "Without a U, the gap in r²SCAN+rVV10 of a compound with moments on an open d shell can be several times too narrow.", "r²SCAN+rVV10 can choose the wrong magnetic order, or give one to a crystal that really has none."], "structure": {"cell": {"a": 5.107, "b": 8.455, "c": 11.144, "beta": 101.3}, "sites": [["N", "2a", 0.1084, 0, 0.2608], ["N", "2a", 0.2813, 0.2877, 0.3178], ["H", "2a", -0.0194, 0.6917, 0.1729], ["H", "2a", 0.0484, 0.4617, 0.8041], ["H", "2a", 0.0771, 0.9905, 0.7971], ["H", "2a", 0.1001, 0.1362, 0.6856], ["H", "2a", 0.1794, 0.9038, 0.313], ["H", "2a", 0.2758, 0.7489, 0.9065], ["H", "2a", 0.0966, 0.7989, 0.9995], ["H", "2a", 0.2455, 0.0712, 0.1015], ["H", "2a", 0.2516, 0.5211, 0.0012], ["H", "2a", 0.4007, 0.3629, 0.9843], ["H", "2a", 0.3657, 0.7096, 0.4425], ["H", "2a", 0.4171, 0.5624, 0.224], ["H", "2a", 0.4252, 0.9347, 0.5777], ["H", "2a", 0.4865, 0.9736, 0.2117], ["Cu", "2a", 0.0065, 0.1707, 0.3678], ["C", "2a", 0.0094, 0.6007, 0.2435], ["C", "2a", 0.1987, 0.4478, 0.4817], ["C", "2a", 0.3047, 0.5801, 0.2969], ["C", "2a", 0.3217, 0.0581, 0.1999], ["C", "2a", 0.3609, 0.433, 0.3816], ["C", "2a", 0.4291, 0.2165, 0.2507], ["O", "2a", 0.0164, 0.3498, 0.4876], ["O", "2a", 0.2241, 0.4095, 0.9786], ["O", "2a", 0.2497, 0.5672, 0.5512], ["O", "2a", 0.261, 0.7431, 0.994], ["O", "2a", 0.3528, 0.7683, 0.7712], ["O", "2a", 0.4151, 0.7178, 0.3625]], "relaxed_in": "r²SCAN+rVV10", "starting_structure": "a measured one from the Crystallography Open Database"}, "values": {"filled_shells": {"N 2p": {"electrons_per_atom": 3.8, "centre_eV": -5.26, "lower_mark_eV": -8.8, "upper_mark_eV": -1.0}, "H 1s": {"electrons_per_atom": 0.5, "centre_eV": -6.29, "lower_mark_eV": -9.5, "upper_mark_eV": -3.3}, "Cu 3d": {"electrons_per_atom": 9.3, "centre_eV": -2.22, "lower_mark_eV": -4.6, "upper_mark_eV": -0.8}, "C 2p": {"electrons_per_atom": 2.4, "centre_eV": -5.86, "lower_mark_eV": -8.9, "upper_mark_eV": -2.7}, "O 2p": {"electrons_per_atom": 4.8, "centre_eV": -4.61, "lower_mark_eV": -8.6, "upper_mark_eV": -1.7}}, "shares_within_0.3_eV_of_the_valence_band_top_percent": {"Cu 3d": 33, "N 2p": 29, "O 2p": 26, "C 2p": 4, "H 1s": 1, "the rest": 7}, "shares_within_0.3_eV_of_the_conduction_band_bottom_percent": {"Cu 3d": 58, "N 2p": 18, "O 2p": 13, "C 2p": 3, "H 1s": 1, "the rest": 8}, "shares_of_the_highest_filled_state_percent": {"Cu 3d": 30, "N 2p": 30, "O 2p": 28, "C 2p": 5, "H 1s": 1, "the rest": 6}, "shares_of_the_lowest_empty_state_percent": {"Cu 3d": 58, "N 2p": 18, "O 2p": 12, "C 2p": 3, "H 1s": 1, "the rest": 8}}, "ground_state": {"method": "r²SCAN+rVV10", "program": "our DFT code", "energy_above_hull_meV_per_atom": 139, "magnetic_order": "antiferromagnetic"}, "notes_on_the_results": {"notes": ["The remaining notes are on the crystal's structure and ground state.", "Its volume ends 8% smaller than in the measured structure from which it began. The calculation leaves out thermal and zero-point expansion."]}, "run_times": {"this_property": ["Our DFT code, r²SCAN+rVV10 single point with density of states (58 atoms, 45 k-points, 385-point k-mesh for the density of states, spin-polarised): 9.7 min on 16 vCPUs (AMD EPYC)."]}}